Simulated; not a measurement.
{"formula": "Ba2CoTaO6", "space_group": "Immm", "property": "refractive index and optical absorption", "method": {"name": "r²SCAN+U by independent particles, moved to HSE06's gap, without excitons, local fields, phonons or spin–orbit coupling", "program": "dft", "known_error": "We have no test on magnets, and in our tests on 54 other crystals with direct gaps over 1.2 eV, it missed the refractive index measured below the gap by 3% on average."}, "notes": ["In a magnet one shift for all transitions is crude, and those within an ion's own shell, which colour many such crystals, are missing.", "The onsets share the error of HSE06's gap. In our tests on 44 magnetic insulators of 3d metals, HSE06 missed the measured gap, mostly an edge of absorption, by 0.7 eV on average, and was usually too wide.", "The remaining notes are on the crystal's structure and ground state.", "In our tests on oxides, the gap in r²SCAN with a U missed measured ones by 0.5 eV on average, and was about as often too wide as too narrow.", "r²SCAN+U can choose the wrong magnetic order, or give one to a crystal that really has none.", "With a U, an order of the d orbitals can distort a crystal far more than it really does."], "caution": "Some of these results are doubtful; see the notes after them.", "values": {"refractive_index_at_long_wavelengths": 2.28, "electronic_permittivity": 5.22, "refractive_index_at_589_nm": 2.48, "refractive_index_at_589_nm_by_polarisation": {"along a": 2.52, "along b": 2.47, "along c": 2.46}, "birefringence_at_long_wavelengths": 0.053, "birefringence_at_589_nm": 0.062, "abbe_number": null, "onset_of_direct_absorption_at_1_per_μm_eV": 2.48, "onset_above_band_gap_eV": 0.05, "onset_of_direct_absorption_at_10_per_μm_eV": 2.76, "direct_absorption_at_589_nm_per_μm": 0, "efficiency_of_an_ideal_solar_cell_0.5_μm_thick_by_direct_absorption_percent": 12.6}, "structure": {"cell": {"a": 5.661, "b": 5.711, "c": 8.184}, "sites": [["Ba", "4i", 0, 0, 0.2491], ["Co", "2b", 0, 0.5, 0.5], ["Ta", "2d", 0.5, 0, 0.5], ["O", "4j", 0.5, 0, 0.257], ["O", "8n", 0.25, 0.2524, 0]], "relaxed_in": "r²SCAN+U (U = 2.3 eV on Co)", "starting_structure": "a calculated one from the Open Quantum Materials Database"}, "ground_state": {"method": "r²SCAN+U", "program": "dft", "energy_above_hull_meV_per_atom": 32, "magnetic_order": "antiferromagnetic", "kind_of_order_is_decided_in_this_method": false}, "notes_on_the_results": {"notes": ["Every transition is moved up by 1.10 eV, which makes the least direct gap 2.45 eV, as in HSE06. The band gap in HSE06 is 2.43 eV, and without phonons nothing is absorbed between the two.", "The transition across r²SCAN+U's least direct gap is forbidden or nearly so: its Kane energy 2|p|²/m is under 0.01 eV. No transition at that point up to 3.0 eV higher has a mean Kane energy of 1 eV.", "Some polarisation reaches 1 per μm at 2.46 eV, and at 2.54 eV all of them do, a spread of 0.08 eV. By axis, it is first reached at 2.50 eV along a, 2.51 eV along b and 2.46 eV along c.", "Up to 9 eV, the mean ε₂, smoothed by 0.1 eV, has peaks of 3.6 at 3.0 eV, 4.7 at 4.0 eV, 2.2 at 4.9 eV and 7.4 at 7.1 eV.", "The mean index rises by 0.3688 from 656 to 486 nm, for an Abbe number of 4.0, which doesn't count, since the crystal absorbs at or near those wavelengths.", "Sunlight (AM1.5G) offers 7.1 mA/cm² above the band gap of 2.43 eV, of which a film 500 nm thick on a mirror, with no reflection at its front, absorbs 6.5. With only the radiative loss of a perfect absorber with that gap, a film's efficiency would be 12.6%.", "The order of its spins splits polarisations that the given structure makes alike, so the spread of the onsets is unsure, and the birefringence may owe something to that order.", "The remaining notes are on the crystal's structure and ground state.", "The crystal's structure is within 0.1 Å of space group I4/mmm.", "The crystal's relaxation began in space group I4/mmm with 10 atoms in the primitive cell, and didn't keep that symmetry.", "The crystal lies 32 meV per atom above another structure of this formula, one built by analogy with a form of Ba₂CrTaO₆, in space group P6_3/mmc."]}, "run_times": {"this_property": ["HSE06 single point with band energies (20 atoms, 30 k-points, bands at 7 k-points, spin-polarised): 87 s on 16 vCPUs (AMD EPYC).", "r²SCAN+U single point with independent-particle optics, 2 runs (20 atoms, 160 k-points, spin-polarised): 63 s (1 k-point for the optics, 66 empty bands) and 20 min (98 empty bands, k·p interpolation between the k-points) on 16 vCPUs (AMD EPYC).", "Together these used 6.0 vCPU-hours."]}}